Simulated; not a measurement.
{"title": "On bare monoclinic HfO₂(-111), one Hf atom takes 3 OiPr", "sort": "removal by an acid", "process": "A model of a step in thermal atomic layer etching. Materials and reagents are varied systematically, so this pair needn't be a known or workable etch.", "surface": "bare monoclinic HfO₂(-111). The reacting atom is one of the top Hf atoms, chosen for its low coordination. It starts with 6 O as neighbours.", "notation": "Each energy is that of its equation's right side less the left, so it's negative where energy is released. What isn't in square brackets is a gas. OiPr is isopropoxide.", "series": [{"series": "On oxides, a metal atom takes 3 OiPr", "what_changes": "the surface", "here": "bare monoclinic HfO₂(-111)"}, {"series": "On bare monoclinic HfO₂(-111), one Hf atom takes 3 of an anionic ligand", "what_changes": "the ligand", "here": "OiPr"}, {"series": "On bare monoclinic HfO₂(-111), one Hf atom takes one OiPr after another", "what_changes": "their number", "here": 3}], "method": {"slab": "The slab was cut from the bulk crystal, with 3 trilayers, of which the lowest is held. Its back is bare and relaxed. For this record DFT relaxed all but the 36 held atoms of the slab's 108 (Hf₃₆O₇₂), in a periodic cell of 11.87 by 12.09 Å at 114° (1.31 nm²) that is 27.5 Å high.", "dft": "Plane-wave PAW DFT in our DFT code, with a cutoff of 570 eV (around which the plane waves fade out), the Γ point alone, Gaussian smearing of 0.02 eV and a dipole correction. Each gas is one molecule in a box, at the same cutoff. Structures were converged on r²SCAN+rVV10's own forces, to 0.03 eV/Å unless a doubt says otherwise, by our optimiser, in which a learned potential only chooses the next point. Each energy is then a single point with a search for lower electronic states, magnetic ones included. The values in HSE06-D3(BJ), rev-vdW-DF2, RPBE and ωB97M-V are such single points on r²SCAN+rVV10's structures, and not those methods' own minima or saddles. RPBE has no dispersion term, so can put a state that dispersion binds, as it does a large adsorbed molecule, far too high.", "search": "Each changed surface was searched with the potential PET-MAD-S 1.6, learned from r²SCAN without spin, with D3(BJ) added, in 528 to 624 relaxations from random starts, short hot dynamics, ligands placed anew, hops of anions and hops of protons. Only forms in which every ligand is whole and bonded to the reacting atom, and no other metal atom has moved by over 1.6 Å, were counted. Those counts include a deeper search, from new starts and with more moves of anions, for the surface with 2 OiPr on its Hf atom and 2 H on its O atoms and the surface with 3 OiPr on its Hf atom and 3 H on its O atoms. More starts were then made from these states' forms and their relatives' (with other ligands, or more or fewer, on this slab or a like one), and most were first relaxed and ranked with a second learned potential. Such a start led DFT to the given form of [the surface with 3 OiPr on its Hf atom and 3 H on its O atoms]. This record's counts and times leave out that ranking, and the starts that weren't kept. Molecules' shapes and spins were searched with the learned potential OrbMol-v2. DFT relaxed the lowest one or few of each, and its own lowest is given. A lower form may exist."}, "known_errors": ["This sort missed our check against whether acetylacetone etches oxide powders continuously, a little or not at all, which tests only an order. Over 9 cases, the energy of an atom's whole removal from one flat face in r²SCAN+rVV10 put 7 of 20 like pairs (35%) in the measured order, where the mark was 75% and chance gives 50%. So these energies alone don't tell which oxides an acid etches. No other acid was tested. Split afterwards, 4 of 6 pairs of one valence were right, but only 3 of the other 14. The likely reason is that these energies lack the entropy of the gas that is used up, and so favour a metal that takes more ligands.", "A search with twice the effort and another seed led DFT to a form of one of the changed surfaces over 0.1 eV lower in 11 of 46 repeated cases (by up to 1.33 eV). Those repeats were made without any deeper search. On halides, slabs with 1.5 to 2.1 times the atoms changed 12 cases' energies by 0.076 eV on average (2.1% of their mean size), and by at most 0.22. VASP, on the same structures and where it found the same total moments, changed 26 cases' energies by 0.035 eV on average (1.3% of their mean size), and by at most 0.18. A finer k-mesh changed 24 cases' energies by 0.007 eV on average (0.2% of their mean size), and by at most 0.08.", "With two or more ligands on the atom, one search alone can miss a far lower form. ", "Molecules and crystals passed our check of the changes between like cases, against measured or tabulated enthalpies, which include the vibrations that these energies lack. r²SCAN+rVV10's mean errors, with their shares of the enthalpies' mean size, were 0.17 eV (5%) for 19 sublimations of halides, 0.10 eV (9%) for 13 gaseous dimers and adducts, 0.31 eV (33%) for 9 gas reactions that each exchange two to four F for Cl (half of it from InF₃ alone) and 0.33 eV (35%) for 4 reactions that form gaseous acetylacetonates. In the first two groups its values mostly lie above the enthalpies. On r²SCAN+rVV10's structures the four shares were 4, 8, 50 and 52% in HSE06-D3(BJ); 11, 10, 39 and 46% in rev-vdW-DF2; 43, 42, 41 and 53% in RPBE; 4, 5, 35 and 24% in ωB97M-V.", "Energies are electronic ones, extrapolated to no smearing, with no zero-point, thermal or entropy terms and no spin–orbit coupling. They hold for this slab and coverage, and the slab's size wasn't varied for this case.", "These are differences between minima. No barrier was calculated, nor any decomposition of the ligands, and each gas is the one written molecule, though some would condense or form larger ones."], "values": [{"quantity": "energy to take up the last ligand from its acid", "definition": "[the surface with 2 OiPr on its Hf atom and 2 H on its O atoms] + iPrOH → [the surface with 3 OiPr on its Hf atom and 3 H on its O atoms]", "eV": {"r²SCAN+rVV10": -0.78, "HSE06-D3(BJ)": -0.72, "rev-vdW-DF2": -0.5, "ωB97M-V": -0.76}}], "notes": ["With 2 OiPr, 1 of the surface's own O has changed site. That state's energy includes this, on which the methods can differ much.", "With 2 OiPr, a ligand is mainly bonded to a neighbouring Hf atom.", "In the search for the surface with 3 OiPr on its Hf atom and 3 H on its O atoms, the learned potential met a form 0.86 eV below the given one, in which a ligand was no longer bonded to the reacting atom, and which DFT didn't calculate. That form was passed over, so the state may be metastable.", "With 3 OiPr, 2 of the surface's own O have changed site. That state's energy includes this, on which the methods can differ much.", "With 3 OiPr, a ligand is mainly bonded to a neighbouring Hf atom."], "states": {"about": "All of these are r²SCAN+rVV10's, unless a key names another method. An atom's number is its place in the cell, and a bonded neighbour is any atom within about 1.3 times the sum of the covalent radii. A slab's gap and edges are those of the whole thin slab at its k-points, surface states and underside included, so they aren't the material's own. The dipole is the whole cell's, and is positive where its positive end is on top. Numbers differ from state to state. Positions are those of the reacting atom, its ligands and their bonded neighbours, or of the atoms around a vacancy, with the vacuum along +z.", "each": [{"state": "the starting surface", "formula": "Hf₃₆O₇₂", "bonded_neighbours_Å": {"Hf99": "O106 1.97, O75 1.99, O96 2.11, O78 2.24, O102 2.26, O105 2.26"}, "bonds_that_tie_it_to_the_surface_Å": {"Hf99": [1.97, 1.99, 2.11, 2.24, 2.26, 2.26]}, "bader_charges_e": {"Hf99": 2.69}, "gap_eV": {"r²SCAN+rVV10": 4.56, "HSE06-D3(BJ)": 5.67}, "band_edges_from_the_vacuum_eV": {"r²SCAN+rVV10": {"highest_filled": -6.86, "lowest_empty": -2.3}, "HSE06-D3(BJ)": {"highest_filled": -7.54, "lowest_empty": -1.87}}, "dipole_e_Å": 0.0, "positions_Å": "O75 -0.26 2.71 12.28; O78 -3.05 3.57 12.62; O96 0.09 5.15 13.83; Hf99 -1.19 3.47 13.87; O102 -2.40 1.60 14.22; O105 -2.34 5.36 14.33; O106 0.33 2.60 14.77"}, {"state": "the surface with 2 OiPr on its Hf atom and 2 H on its O atoms", "formula": "Hf₃₆C₆H₁₆O₇₄", "other_starts_relaxed_by_dft_lie_higher_by_eV": [0.58, 0.8, 0.91, 0.94], "bonded_neighbours_Å": {"Hf99": "O75 2.00, O78 2.11, O110 2.16, O102 2.17, O105 2.19, O106 2.19", "H109": "O96 0.96", "H121": "O108 0.96"}, "bonds_that_tie_it_to_the_surface_Å": {"Hf99": [2.0, 2.11, 2.17, 2.19, 2.19]}, "ligands'_bonds_to_metal_atoms_Å": ["OiPr: O110–Hf82 2.16, O110–Hf99 2.16", "OiPr: O122–Hf89 2.08, O122–Hf99 2.79"], "rise_from_its_starting_place_Å": 0.01, "bader_charges_e": {"Hf99": 2.74, "O110": -1.26, "O122": -1.26, "sum over the ligands": -1.41}, "gap_eV": {"r²SCAN+rVV10": 4.32, "HSE06-D3(BJ)": 5.39}, "dipole_e_Å": 0.72}, {"state": "the surface with 3 OiPr on its Hf atom and 3 H on its O atoms", "formula": "Hf₃₆C₉H₂₄O₇₅", "other_starts_relaxed_by_dft_lie_higher_by_eV": [0.21, 0.33, 0.59, 0.82, 0.84, 0.93, 1.36], "bonded_neighbours_Å": {"Hf99": "O96 2.02, O134 2.03, O105 2.11, O75 2.14, O112 2.22, O78 2.24", "H109": "O106 0.96", "H110": "O108 0.96", "H111": "O102 0.97"}, "bonds_that_tie_it_to_the_surface_Å": {"Hf99": [2.02, 2.11, 2.14, 2.24]}, "ligands'_bonds_to_metal_atoms_Å": ["OiPr: O112–Hf82 2.12, O112–Hf99 2.22", "OiPr: O123–Hf89 2.34, O123–Hf92 2.23, O123–Hf99 2.74", "OiPr: O134–Hf99 2.03"], "rise_from_its_starting_place_Å": 0.18, "bader_charges_e": {"Hf99": 2.72, "O112": -1.25, "O123": -1.25, "O134": -1.23, "sum over the ligands": -2.1}, "gap_eV": {"r²SCAN+rVV10": 4.5, "HSE06-D3(BJ)": 5.61}, "band_edges_from_the_vacuum_eV": {"r²SCAN+rVV10": {"highest_filled": -5.82, "lowest_empty": -1.32}, "HSE06-D3(BJ)": {"highest_filled": -6.53, "lowest_empty": -0.92}}, "dipole_e_Å": 0.76, "positions_Å": "O75 -0.26 2.64 12.44; O78 -2.88 3.51 12.66; Hf82 1.49 1.74 13.21; Hf89 -4.28 2.13 13.44; Hf92 -1.74 -0.49 13.60; O96 0.17 5.27 13.93; Hf99 -1.14 3.73 14.06; O102 -4.20 3.66 14.95; O105 -2.27 5.52 14.14; O106 2.92 6.80 15.15; O108 -5.28 6.22 14.90; H109 2.46 7.55 15.56; H110 -5.39 5.50 15.53; H111 -3.42 3.66 15.54; O112 0.57 2.60 14.91; C113 1.01 2.63 16.29; C114 1.67 1.34 16.75; C115 1.93 3.81 16.52; H116 0.09 2.79 16.87; H117 1.18 0.46 16.33; H118 2.72 1.31 16.46; H119 1.60 1.27 17.84; H120 2.19 3.90 17.58; H121 2.86 3.69 15.96; H122 1.47 4.75 16.22; O123 -2.41 1.37 14.63; C124 -2.51 1.10 16.08; C125 -3.95 0.85 16.49; C126 -1.63 -0.09 16.45; H127 -2.12 1.99 16.57; H128 -4.57 1.73 16.33; H129 -4.39 0.00 15.96; H130 -3.98 0.62 17.56; H131 -2.09 -1.05 16.19; H132 -0.64 0.00 15.98; H133 -1.46 -0.10 17.53; O134 -1.61 3.86 16.02; C135 -2.03 4.86 16.93; C136 -2.62 4.21 18.17; C137 -0.88 5.79 17.30; H138 -2.81 5.47 16.45; H139 -3.47 3.57 17.91; H140 -1.87 3.58 18.66; H141 -2.96 4.96 18.88; H142 -0.11 5.26 17.86; H143 -0.41 6.21 16.40; H144 -1.24 6.62 17.91"}, {"state": "iPrOH", "formula": "C₃H₈O", "bonded_neighbours_Å": {"H1": "O2 0.96"}, "bader_charges_e": {"H1": 0.55, "O2": -1.11}}]}, "run_times": ["r²SCAN+rVV10 relaxation in our DFT code, with the learned potential PET-MAD choosing the steps, 16 runs (108 to 144 atoms): 40 to 402 s each on 16 vCPUs (AMD EPYC, AMD EPYC 9755, Intel Xeon).", "r²SCAN+rVV10 single point in our DFT code, with a search for lower electronic states, 16 runs (108 to 144 atoms): 88 to 443 s each on 16 vCPUs (AMD EPYC, AMD EPYC 9755, Intel Xeon).", "search for low forms with the learned potential PET-MAD and D3(BJ), 6 runs (111 to 144 atoms): 1,332 to 5,909 s each on 16 vCPUs (AMD EPYC, Intel Xeon).", "search for low forms with the learned potential PET-MAD and D3(BJ), 2 runs (108 to 111 atoms): 1,807 to 2,414 s each on 32 vCPUs (AMD EPYC).", "rev-vdW-DF2 single point in our DFT code, with a search for lower electronic states, 3 runs (108 to 144 atoms): 42 to 192 s each on 16 vCPUs (AMD EPYC, AMD EPYC 9755, Intel Xeon).", "RPBE single point in our DFT code, with a search for lower electronic states, 3 runs (108 to 144 atoms): 43 to 132 s each on 16 vCPUs (AMD EPYC, AMD EPYC 9755, Intel Xeon).", "HSE06-D3(BJ) single point in our DFT code, with a search for lower electronic states (108 atoms): 19 s on one H200.", "ωB97M-V single point in our DFT code, with a search for lower electronic states (108 atoms): 45 s on one H200.", "HSE06-D3(BJ) single point in our DFT code, with a search for lower electronic states (132 atoms): 547 s on 16 vCPUs (AMD EPYC).", "ωB97M-V single point in our DFT code, with a search for lower electronic states (132 atoms): 1,890 s on 16 vCPUs (AMD EPYC).", "HSE06-D3(BJ) single point in our DFT code, with a search for lower electronic states (144 atoms): 22 s on one H100.", "ωB97M-V single point in our DFT code, with a search for lower electronic states (144 atoms): 46 s on one H100.", "search for a molecule's low forms with the learned potential OrbMol-v2 (12 atoms): 19 s on 8 vCPUs (AMD EPYC).", "r²SCAN+rVV10 relaxation of a molecule in our DFT code, with the learned potential OrbMol-v2 choosing the steps (12 atoms): 18 s on 16 vCPUs (AMD EPYC).", "r²SCAN+rVV10 single point of a molecule in our DFT code, with a search for lower electronic states (12 atoms): 40 s on 8 vCPUs (AMD EPYC).", "rev-vdW-DF2 single point of a molecule in our DFT code, with a search for lower electronic states (12 atoms): 24 s on 8 vCPUs (AMD EPYC).", "RPBE single point of a molecule in our DFT code, with a search for lower electronic states (12 atoms): 14 s on 8 vCPUs (AMD EPYC).", "HSE06-D3(BJ) single point of a molecule in our DFT code, with a search for lower electronic states (12 atoms): 32 s on 8 vCPUs (AMD EPYC).", "a run of our DFT code that needed more memory (12 atoms): 41 s on 8 vCPUs (AMD EPYC).", "ωB97M-V single point of a molecule in our DFT code, with a search for lower electronic states (12 atoms): 16 s on one H200."]}